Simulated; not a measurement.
{"formula": "NaNiO2", "space_group": "C2/m", "property": "relaxed structure and ground state", "method": {"name": "r²SCAN0", "program": "dft", "in_general": "The crystal is relaxed with density functional theory in a plane-wave PAW code, using r²SCAN0, a hybrid of r²SCAN with a quarter of exact exchange, with spin. DFT starts from a learned potential's guess (PET-MAD or PET-OMat) where that lies near the starting structure, and from the starting structure too where the guess goes far. A few collinear magnetic orders are tried wherever a moment survives, and the relaxation keeps the starting symmetry unless such an order lowers it. All this is at 0 K, for perfectly ordered crystals, without zero-point energy, spin–orbit coupling, a Hubbard U or long-range dispersion forces. Here r²SCAN relaxes each crystal first and searches its magnetic orders. r²SCAN0 then relaxes it again on a coarser k-mesh, and its energy is corrected to the usual mesh by the change that r²SCAN shows between the two. In HSE06, where we tested it, that leaves an error of about 2 meV per atom in an insulator, and up to 20 in a metal. Where both functionals give a crystal no moments and a gap of over 0.15 eV, and r²SCAN shows that the coarser mesh displaces its structure, that is corrected in the same way.", "caveats": ["Elemental Ni's magnetic order and energy are in doubt, since its d orbitals have several states. In our tests in HSE06, a ferromagnet of lower symmetry lay 0.05 eV per atom below the cubic one that was compared."]}, "notes": ["Elemental Ni's magnetic order and energy are in doubt, since its d orbitals have several states. In our tests in HSE06, a ferromagnet of lower symmetry lay 0.05 eV per atom below the cubic one that was compared."], "structure": {"cell": {"a": 5.297, "b": 2.789, "c": 5.55, "beta": 110.93}, "sites": [["Na", "2a", 0, 0, 0], ["Ni", "2d", 0, 0.5, 0.5], ["O", "4i", 0.2116, 0, 0.6962]], "relaxed_in": "r²SCAN0", "starting_structure": "a measured one from the Crystallography Open Database", "before_relaxation": {"space_group": "C2/m", "cell": {"a": 5.33, "b": 2.86, "c": 5.59, "beta": 110.5}, "sites": [["Na", "2a", 0, 0, 0], ["Ni", "2d", 0, 0.5, 0.5], ["O", "4i", 0.222, 0, 0.705]]}}, "values": {"volume_Å3_per_atom": 9.57, "density_g_per_cm3": 4.93, "formation_energy_eV_per_atom": -1.559, "band_gap_eV": 3.36, "least_direct_gap_eV": 3.54, "magnetic_order": "antiferromagnetic", "net_spin_moment_μB_per_formula_unit": 0.0, "largest_atomic_spin_moment_μB": 0.97}, "measured": ["Measured at an unlisted temperature: a = 5.330 Å, b = 2.860 Å, c = 5.590 Å and β = 110.50° (Dyer et al., Journal of the American Chemical Society 76, 1499, 1954; COD 4124638). The relaxed volume is 4.0% smaller. In the measured cell, the relaxed fractional coordinates put every atom within 0.06 Å of its measured place."], "notes_on_the_results": {"notes": ["Relaxed NaNiO₂: space group C2/m, 4 atoms in the primitive cell, 9.57 Å³ per atom, 4.93 g/cm³", "Neighbours: Na has 6 O (4 at 2.30 and 2 at 2.33 Å) [NaO₆ octahedron, angles 75 to 105°]. Ni has 6 O (4 at 1.87 and 2 at 2.17 Å) [NiO₆ octahedron, uneven bonds, angles 84 to 96°]. O has 3 Ni (2 at 1.87 and 1 at 2.17 Å, the nearest two 96° apart) and 3 Na (2 at 2.30 and 1 at 2.33 Å). The shortest Na–Na distance is 2.79 Å, Ni–Ni 2.79 Å and Na–Ni 3.08 Å.", "Formation energy: −1.559 eV per atom, from bcc Na (space group Im-3m), fcc Ni (space group Fm-3m, antiferromagnetic in the lowest state that our search found in r²SCAN0, unlike the real metal) and O₂ molecules.", "Magnetism: antiferromagnetic, with no net moment. Spins are parallel out to 2.79 Å, and opposed in half of the Ni–Ni pairs at 2.99 Å. The spins form (1 0 −1) layers 2.2 Å apart, two up and two down. The moments within atomic spheres, whose radii are about 0.4 of each atom's shortest bond and so grow with it, are Ni ±0.97; O ±0.16 and 0.00 μB. r²SCAN searched the magnetic orders from 12 collinear starts, and its best with opposed spins was then relaxed in r²SCAN0, as were parallel spins. In r²SCAN0 it lies 4.0 meV per Ni below them. In r²SCAN itself, the best order with opposed spins lies 0.3 meV per Ni below parallel spins.", "r²SCAN had relaxed the crystal to 9.77 Å³ per atom.", "Band gap (r²SCAN0): 3.36 eV, indirect. The least direct gap is 3.54 eV. That is in the zone of the magnetic cell, which is 4 times as large as the crystal's primitive cell and folds its bands. On this structure r²SCAN's gap is 0.65 eV, and its least direct gap is 0.90 eV."]}, "run_times": {"this_calculation": ["r²SCAN single point, 20 runs: from 4 s (4 atoms, 256 k-points, spin-polarised) to 17 s (16 atoms, 96 k-points, spin-polarised, light settings) on 4 vCPUs, summing to 3.5 min.", "r²SCAN single point, 5 runs (spin-polarised): from 4 s (16 atoms, 96 k-points, light settings) to 33 s (16 atoms, 252 k-points) on 16 vCPUs, summing to 56 s.", "r²SCAN relaxation, 2 runs (spin-polarised): 12 s (4 atoms, 500 k-points, 7 steps) and 13 s (16 atoms, 288 k-points, 5 steps) on 16 vCPUs (AMD EPYC).", "r²SCAN0 single point, 3 runs (spin-polarised): from 12 s (4 atoms, 256 k-points) to 34 s (16 atoms, 64 k-points) on 16 vCPUs (AMD EPYC), summing to 65 s.", "PBEsol+U single point, 4 runs (spin-polarised): from 3 s (4 atoms, 64 k-points) to 5 s (16 atoms, 20 k-points) on 4 vCPUs (AMD EPYC), summing to 15 s.", "PBEsol+U search for the lowest filling of the orbitals, 2 runs (spin-polarised, light settings): 1 s (4 atoms, 64 k-points) and 4 s (16 atoms, 20 k-points) on 4 vCPUs (AMD EPYC).", "r²SCAN0 single point, 2 runs (spin-polarised): 75 s (4 atoms, 256 k-points) and 2.5 min (16 atoms, 64 k-points) on 16 vCPUs.", "r²SCAN0 relaxation, 2 runs (spin-polarised, 7 steps): 54 s (4 atoms, 256 k-points) and 2.3 min (16 atoms, 64 k-points) on 16 vCPUs (AMD EPYC).", "r²SCAN single point with band energies, 3 runs (16 atoms, 252 k-points, spin-polarised): from 8 s (bands at 30 k-points) to 51 s (bands at 228 k-points) on 16 vCPUs, summing to 80 s.", "r²SCAN0 single point with band energies (16 atoms, 48 k-points, bands at 4 k-points, spin-polarised): 62 s on 16 vCPUs (Intel Xeon).", "Together these used 3.4 vCPU-hours."]}}